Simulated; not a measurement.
{"formula": "Ni2InSbO6", "space_group": "R3", "property": "effective masses", "method": {"name": "r²SCAN+U without spin–orbit coupling or phonons, as the bare bands' conductivity masses, averaged over each edge's carriers at 300 K", "program": "The DFT code and BoltzTraP2 26.3.1"}, "notes": ["A carrier's mass is the harmonic mean over directions.", "The distance to the next band is the least at one k-point, among the states within 0.1 eV of the edge.", "A density-of-states mass is that of one band with both spins which would hold as many carriers.", "The moments are held in their order, which a real crystal may have lost at 300 K. Another order, even of nearly the same energy, can halve or double a heavy mass.", "These masses can depend strongly on the U, and with the same U two codes differed by a quarter in one of our tests. Real carriers in such a crystal may hop as small polarons, which are left out.", "Coordinates of k are in the reciprocal axes of the conventional cell.", "The remaining notes are on the crystal's structure and ground state.", "In our tests on oxides of divalent Mn or Ni, the gap in r²SCAN with a U was mostly too narrow, by up to 1.8 eV.", "r²SCAN+U can choose the wrong magnetic order, or give one to a crystal that really has none."], "caution": "Some of these results are doubtful; see the notes after them.", "structure": {"cell": {"a": 5.228, "c": 14.067}, "sites": [["Ni", "3a", 0, 0, 0], ["Ni", "3a", 0, 0, 0.4946], ["In", "3a", 0, 0, 0.2064], ["Sb", "3a", 0, 0, 0.6972], ["O", "9b", 0.0137, 0.7162, 0.6015], ["O", "9b", 0.0254, 0.3468, 0.7625]], "relaxed_in": "r²SCAN+U (U = 2.4 eV on Ni)", "starting_structure": "a calculated one from the Materials Project"}, "values": {"electron_mass_mₑ": 0.31, "electron_masses_by_direction_mₑ": {"in the ab plane": 0.31, "along c": 0.3}, "electron_density_of_states_mass_mₑ": 0.29, "effective_density_of_conduction_states_at_300_K_per_cm3": 4e+18, "conduction_bottom_at": "Γ", "distance_to_the_next_conduction_band_of_its_spin_eV": 2.14, "distance_to_the_conduction_bottom_of_the_other_spin_eV": 0.0, "hole_mass_mₑ": 7.8, "hole_masses_by_direction_mₑ": {"in the ab plane": 7.3, "along c": 9.3}, "hole_density_of_states_mass_mₑ": 14, "effective_density_of_valence_states_at_300_K_per_cm3": 1.3e+21, "valence_top_at": "near k = (0.45, −0.11, 0.43)", "distance_to_the_next_valence_band_of_its_spin_eV": 0.0, "distance_to_the_valence_top_of_the_other_spin_eV": 0.05}, "ground_state": {"method": "r²SCAN+U", "program": "dft", "energy_above_hull_meV_per_atom": 3, "magnetic_order": "ferrimagnetic"}, "notes_on_the_results": {"notes": ["The remaining notes are on the crystal's structure and ground state.", "Its opposed Ni moments are equal, as in an antiferromagnet, and it counts as ferrimagnetic only because no symmetry relates their sites."], "on_the_method": {"known_error": "We have no test on magnets or on bands as narrow as its holes', whose masses depend strongly on the functional and the U, and whose real carriers often hop as small polarons."}}, "run_times": {"this_property": ["r²SCAN+U single point with band energies, 5 runs (10 atoms, 7×7×7 k-mesh, spin-polarised): from 16 s (bands at 78 k-points) to 65 s (bands at 320 k-points) on 16 vCPUs, summing to 3.2 min.", "r²SCAN+U single point with band energies (10 atoms, 7×7×7 k-mesh, bands at 1 k-point, spin-polarised): 30 s on 4 vCPUs (AMD EPYC).", "BoltzTraP2, band interpolation and Boltzmann transport (10 atoms, 6 bands, 585 irreducible k-points): 12 s on 4 vCPUs (Intel Xeon).", "Together these used 54 vCPU-minutes."]}}